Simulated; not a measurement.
{"material": "amorphous BNbO₄ on GaN", "family": "amorphous insulators on GaN and silicon carbide", "design": {"channel": "GaN", "host": "B", "guest": "Nb", "share": 0.5, "nitrogen": 0}, "what": "one periodic stack of amorphous BNbO₄ and GaN(0001), with two interfaces", "formula": "Ga120Nb19B19H18N120O85", "method": "Quenched from the melt with the learned potential PET-MAD, and partly relaxed in r²SCAN with the channel's inner planes held. The barriers use this stack's line-up, HSE06 edges for the channel, and dielectric-dependent PBE0 edges for the vibrating glass. The channel is two mirrored halves, whose backs are capped with hydrogen and face each other across a gap.", "check_against_measurements": {"summary": "Barriers for holes were compared with 18 photoemission values from three groups, mostly of simple oxides on GaN. A change of insulator within one group's values was 0.63 eV off, against 1.03 eV for predicting no change, but among the metal oxides alone it was hardly better than predicting no change. Barriers for electrons failed the same check (1.6 eV off, no better than no change), and oxynitrides, the interface's own dipole and the other properties are unchecked.", "properties": {"barrier for holes": {"bar": "missed, with an error in a change of 0.63 eV, where 0.5 was allowed and predicting no change gives 1.03", "least_change_taken_as_resolved": "0.65 eV"}}, "failed": {"barrier for electrons": "an error in a change of 1.63 eV, against a bar of 0.50 and 1.60 for predicting no change"}}, "known_limit": "Against 12 measured cases on GaN and SiC, ten of this method's conduction edges were within about 0.8 eV, as often high as low. MgO's was about 3 eV too low, and that of an oxide of Al and Ti 1.5 eV too high. So a change in the barrier for electrons between insulators was no better than predicting none.", "caveats": ["By our own rule, a cell is partly crystallised if its cations' strongest Bragg peak is over half a perfect crystal's. Glassy ones have 0.15 to 0.4 of it, and some lie between.", "The hybrid's gaps of these glasses can miss those of real films by about 2 eV either way. Silica's is 9.9 eV against a measured 8.9 (Afanas'ev and Stesmans, 2000), and MgO's barriers on GaN are 2.3 eV for holes and 0.1 for electrons, against a measured 1.2 and 2.8 (Supardan and colleagues, 2019)."], "quench_ps": 13.8, "partly_crystallised": false, "strongest_bragg_peak_of_the_cations": 0.176, "barriers_ev": {"electrons": 1.601, "holes": 1.26}, "r2scan_gap_at_one_k_point_ev": 2.334, "largest_force_left_ev_angstrom": 0.227, "structure_from_learned_potential": {"lattice_angstrom": [[9.567, 5.524, 0.0], [-9.567, 5.524, 0.0], [0.0, 0.0, 50.746]], "sites_fractional": [["Ga", 0.0086, 0.5061, 0.5535], ["Ga", 0.1725, 0.8321, 0.5532], ["Ga", 0.0037, 0.9995, 0.5524], ["Ga", 0.1661, 0.3293, 0.5545], ["Ga", 0.3398, 0.666, 0.5537], ["Ga", 0.336, 0.1687, 0.5534], ["Ga", 0.4991, 0.5014, 0.5493], ["Ga", 0.6685, 0.8353, 0.5461], ["Ga", 0.5047, 0.0049, 0.5547], ["Ga", 0.6725, 0.337, 0.5528], ["Ga", 0.8375, 0.6679, 0.553], ["Ga", 0.8351, 0.1708, 0.5525], ["N", 0.1773, 0.6686, 0.5397], ["N", 0.337, 0.0028, 0.5415], ["N", 0.1702, 0.1665, 0.5402], ["N", 0.3298, 0.4963, 0.5398], ["N", 0.5022, 0.8374, 0.5403], ["N", 0.5035, 0.3351, 0.5401], ["N", 0.6687, 0.6681, 0.5394], ["N", 0.8362, 0.0026, 0.54], ["N", 0.6673, 0.1693, 0.5402], ["N", 0.8377, 0.5017, 0.5404], ["N", 0.0036, 0.8332, 0.5404], ["N", 0.0036, 0.3361, 0.541], ["Ga", 0.1679, 0.6667, 0.5018], ["Ga", 0.3335, 0.0002, 0.5024], ["Ga", 0.1679, 0.1675, 0.5019], ["Ga", 0.3312, 0.4992, 0.5016], ["Ga", 0.4979, 0.8338, 0.5013], ["Ga", 0.5003, 0.3324, 0.5015], ["Ga", 0.6675, 0.6658, 0.5005], ["Ga", 0.8355, 0.0022, 0.501], ["Ga", 0.6662, 0.1668, 0.5019], ["Ga", 0.8342, 0.4999, 0.502], ["Ga", 0.0008, 0.8333, 0.502], ["Ga", 0.0013, 0.3347, 0.5023], ["N", 0.0, 0.5, 0.4891], ["N", 0.1667, 0.8333, 0.4891], ["N", 0.0, 0.0, 0.4891], ["N", 0.1667, 0.3333, 0.4891], ["N", 0.3333, 0.6667, 0.4891], ["N", 0.3333, 0.1667, 0.4891], ["N", 0.5, 0.5, 0.4891], ["N", 0.6667, 0.8333, 0.4891], ["N", 0.5, 0.0, 0.4891], ["N", 0.6667, 0.3333, 0.4891], ["N", 0.8333, 0.6667, 0.4891], ["N", 0.8333, 0.1667, 0.4891], ["Ga", 0.0, 0.5, 0.4505], ["Ga", 0.1667, 0.8333, 0.4505], ["Ga", 0.0, 0.0, 0.4505], ["Ga", 0.1667, 0.3333, 0.4505], ["Ga", 0.3333, 0.6667, 0.4505], ["Ga", 0.3333, 0.1667, 0.4505], ["Ga", 0.5, 0.5, 0.4505], ["Ga", 0.6667, 0.8333, 0.4505], ["Ga", 0.5, 0.0, 0.4505], ["Ga", 0.6667, 0.3333, 0.4505], ["Ga", 0.8333, 0.6667, 0.4505], ["Ga", 0.8333, 0.1667, 0.4505], ["N", 0.1667, 0.6667, 0.4379], ["N", 0.3333, 1.0, 0.4379], ["N", 0.1667, 0.1667, 0.4379], ["N", 0.3333, 0.5, 0.4379], ["N", 0.5, 0.8333, 0.4379], ["N", 0.5, 0.3333, 0.4379], ["N", 0.6667, 0.6667, 0.4379], ["N", 0.8333, 1.0, 0.4379], ["N", 0.6667, 0.1667, 0.4379], ["N", 0.8333, 0.5, 0.4379], ["N", 0.0, 0.8333, 0.4379], ["N", 1.0, 0.3333, 0.4379], ["Ga", 0.1667, 0.6667, 0.3994], ["Ga", 0.3333, 1.0, 0.3994], ["Ga", 0.1667, 0.1667, 0.3994], ["Ga", 0.3333, 0.5, 0.3994], ["Ga", 0.5, 0.8333, 0.3994], ["Ga", 0.5, 0.3333, 0.3994], ["Ga", 0.6667, 0.6667, 0.3994], ["Ga", 0.8333, 1.0, 0.3994], ["Ga", 0.6667, 0.1667, 0.3994], ["Ga", 0.8333, 0.5, 0.3994], ["Ga", 0.0, 0.8333, 0.3994], ["Ga", 1.0, 0.3333, 0.3994], ["N", 0.0, 0.5, 0.3867], ["N", 0.1667, 0.8333, 0.3867], ["N", 0.0, 0.0, 0.3867], ["N", 0.1667, 0.3333, 0.3867], ["N", 0.3333, 0.6667, 0.3867], ["N", 0.3333, 0.1667, 0.3867], ["N", 0.5, 0.5, 0.3867], ["N", 0.6667, 0.8333, 0.3867], ["N", 0.5, 0.0, 0.3867], ["N", 0.6667, 0.3333, 0.3867], ["N", 0.8333, 0.6667, 0.3867], ["N", 0.8333, 0.1667, 0.3867], ["Ga", 0.0, 0.5, 0.3482], ["Ga", 0.1667, 0.8333, 0.3482], ["Ga", 0.0, 0.0, 0.3482], ["Ga", 0.1667, 0.3333, 0.3482], ["Ga", 0.3333, 0.6667, 0.3482], ["Ga", 0.3333, 0.1667, 0.3482], ["Ga", 0.5, 0.5, 0.3482], ["Ga", 0.6667, 0.8333, 0.3482], ["Ga", 0.5, 0.0, 0.3482], ["Ga", 0.6667, 0.3333, 0.3482], ["Ga", 0.8333, 0.6667, 0.3482], ["Ga", 0.8333, 0.1667, 0.3482], ["N", 0.1667, 0.6667, 0.3356], ["N", 0.3333, 1.0, 0.3356], ["N", 0.1667, 0.1667, 0.3356], ["N", 0.3333, 0.5, 0.3356], ["N", 0.5, 0.8333, 0.3356], ["N", 0.5, 0.3333, 0.3356], ["N", 0.6667, 0.6667, 0.3356], ["N", 0.8333, 1.0, 0.3356], ["N", 0.6667, 0.1667, 0.3356], ["N", 0.8333, 0.5, 0.3356], ["N", 0.0, 0.8333, 0.3356], ["N", 1.0, 0.3333, 0.3356], ["H", 0.3333, 1.0, 0.3155], ["H", 0.1667, 0.1667, 0.3155], ["H", 0.3333, 0.5, 0.3155], ["H", 0.5, 0.8333, 0.3155], ["H", 0.6667, 0.6667, 0.3155], ["H", 0.6667, 0.1667, 0.3155], ["H", 0.8333, 0.5, 0.3155], ["H", 0.0, 0.8333, 0.3155], ["H", 1.0, 0.3333, 0.3155], ["Ga", 0.9984, 0.5005, 0.001], ["Ga", 0.1641, 0.8328, 0.0009], ["Ga", 0.9971, 0.9986, 0.0018], ["Ga", 0.1685, 0.3322, 0.0001], ["Ga", 0.3312, 0.6681, 0.9992], ["Ga", 0.3262, 0.1604, 0.9992], ["Ga", 0.4921, 0.4964, 0.9997], ["Ga", 0.6647, 0.8328, 0.0001], ["Ga", 0.4974, 0.0012, 0.0023], ["Ga", 0.6606, 0.3318, 0.0025], ["Ga", 0.8292, 0.6649, 0.0001], ["Ga", 0.8302, 0.1658, 0.9995], ["N", 0.1643, 0.6657, 0.0126], ["N", 0.3294, 0.9994, 0.014], ["N", 0.1637, 0.1645, 0.0132], ["N", 0.3292, 0.5013, 0.0128], ["N", 0.4991, 0.8331, 0.0123], ["N", 0.4916, 0.3289, 0.0124], ["N", 0.6605, 0.663, 0.0121], ["N", 0.8302, 0.0006, 0.0126], ["N", 0.6663, 0.1668, 0.0136], ["N", 0.8306, 0.5007, 0.0132], ["N", 0.9957, 0.8307, 0.0129], ["N", 0.0003, 0.3319, 0.0118], ["Ga", 0.167, 0.6666, 0.0511], ["Ga", 0.3327, 0.0005, 0.0516], ["Ga", 0.167, 0.1667, 0.0513], ["Ga", 0.3328, 0.5004, 0.051], ["Ga", 0.4998, 0.8328, 0.051], ["Ga", 0.4981, 0.3324, 0.0511], ["Ga", 0.6657, 0.6659, 0.0508], ["Ga", 0.8328, 0.0004, 0.0512], ["Ga", 0.6672, 0.1666, 0.0516], ["Ga", 0.8335, 0.5007, 0.0515], ["Ga", 0.9997, 0.8328, 0.0513], ["Ga", 0.0004, 0.3328, 0.0507], ["N", 0.0, 0.5, 0.0638], ["N", 0.1667, 0.8333, 0.0638], ["N", 0.0, 0.0, 0.0638], ["N", 0.1667, 0.3333, 0.0638], ["N", 0.3333, 0.6667, 0.0638], ["N", 0.3333, 0.1667, 0.0638], ["N", 0.5, 0.5, 0.0638], ["N", 0.6667, 0.8333, 0.0638], ["N", 0.5, 0.0, 0.0638], ["N", 0.6667, 0.3333, 0.0638], ["N", 0.8333, 0.6667, 0.0638], ["N", 0.8333, 0.1667, 0.0638], ["Ga", 0.0, 0.5, 0.1024], ["Ga", 0.1667, 0.8333, 0.1024], ["Ga", 0.0, 0.0, 0.1024], ["Ga", 0.1667, 0.3333, 0.1024], ["Ga", 0.3333, 0.6667, 0.1024], ["Ga", 0.3333, 0.1667, 0.1024], ["Ga", 0.5, 0.5, 0.1024], ["Ga", 0.6667, 0.8333, 0.1024], ["Ga", 0.5, 0.0, 0.1024], ["Ga", 0.6667, 0.3333, 0.1024], ["Ga", 0.8333, 0.6667, 0.1024], ["Ga", 0.8333, 0.1667, 0.1024], ["N", 0.1667, 0.6667, 0.115], ["N", 0.3333, 1.0, 0.115], ["N", 0.1667, 0.1667, 0.115], ["N", 0.3333, 0.5, 0.115], ["N", 0.5, 0.8333, 0.115], ["N", 0.5, 0.3333, 0.115], ["N", 0.6667, 0.6667, 0.115], ["N", 0.8333, 1.0, 0.115], ["N", 0.6667, 0.1667, 0.115], ["N", 0.8333, 0.5, 0.115], ["N", 0.0, 0.8333, 0.115], ["N", 1.0, 0.3333, 0.115], ["Ga", 0.1667, 0.6667, 0.1535], ["Ga", 0.3333, 1.0, 0.1535], ["Ga", 0.1667, 0.1667, 0.1535], ["Ga", 0.3333, 0.5, 0.1535], ["Ga", 0.5, 0.8333, 0.1535], ["Ga", 0.5, 0.3333, 0.1535], ["Ga", 0.6667, 0.6667, 0.1535], ["Ga", 0.8333, 1.0, 0.1535], ["Ga", 0.6667, 0.1667, 0.1535], ["Ga", 0.8333, 0.5, 0.1535], ["Ga", 0.0, 0.8333, 0.1535], ["Ga", 1.0, 0.3333, 0.1535], ["N", 0.0, 0.5, 0.1662], ["N", 0.1667, 0.8333, 0.1662], ["N", 0.0, 0.0, 0.1662], ["N", 0.1667, 0.3333, 0.1662], ["N", 0.3333, 0.6667, 0.1662], ["N", 0.3333, 0.1667, 0.1662], ["N", 0.5, 0.5, 0.1662], ["N", 0.6667, 0.8333, 0.1662], ["N", 0.5, 0.0, 0.1662], ["N", 0.6667, 0.3333, 0.1662], ["N", 0.8333, 0.6667, 0.1662], ["N", 0.8333, 0.1667, 0.1662], ["Ga", 0.0, 0.5, 0.2047], ["Ga", 0.1667, 0.8333, 0.2047], ["Ga", 0.0, 0.0, 0.2047], ["Ga", 0.1667, 0.3333, 0.2047], ["Ga", 0.3333, 0.6667, 0.2047], ["Ga", 0.3333, 0.1667, 0.2047], ["Ga", 0.5, 0.5, 0.2047], ["Ga", 0.6667, 0.8333, 0.2047], ["Ga", 0.5, 0.0, 0.2047], ["Ga", 0.6667, 0.3333, 0.2047], ["Ga", 0.8333, 0.6667, 0.2047], ["Ga", 0.8333, 0.1667, 0.2047], ["N", 0.1667, 0.6667, 0.2173], ["N", 0.3333, 1.0, 0.2173], ["N", 0.1667, 0.1667, 0.2173], ["N", 0.3333, 0.5, 0.2173], ["N", 0.5, 0.8333, 0.2173], ["N", 0.5, 0.3333, 0.2173], ["N", 0.6667, 0.6667, 0.2173], ["N", 0.8333, 1.0, 0.2173], ["N", 0.6667, 0.1667, 0.2173], ["N", 0.8333, 0.5, 0.2173], ["N", 0.0, 0.8333, 0.2173], ["N", 1.0, 0.3333, 0.2173], ["H", 0.3333, 1.0, 0.2374], ["H", 0.1667, 0.1667, 0.2374], ["H", 0.3333, 0.5, 0.2374], ["H", 0.5, 0.8333, 0.2374], ["H", 0.6667, 0.6667, 0.2374], ["H", 0.6667, 0.1667, 0.2374], ["H", 0.8333, 0.5, 0.2374], ["H", 0.0, 0.8333, 0.2374], ["H", 1.0, 0.3333, 0.2374], ["O", 0.0701, 0.7476, 0.872], ["Nb", 0.9399, 0.2034, 0.8258], ["O", 0.103, 0.2194, 0.9129], ["Nb", 0.9373, 0.5514, 0.894], ["O", 0.0878, 0.5565, 0.9045], ["O", 0.36, 0.8995, 0.6985], ["O", 0.2975, 0.638, 0.6553], ["O", 0.1583, 0.3001, 0.5903], ["O", 0.9544, 0.9579, 0.9191], ["O", 0.1182, 0.9641, 0.6997], ["Nb", 0.41, 0.0003, 0.8138], ["O", 0.4787, 0.0161, 0.9669], ["O", 0.8856, 0.4523, 0.8609], ["O", 0.6212, 0.3043, 0.7833], ["O", 0.3321, 0.5698, 0.8188], ["O", 0.2899, 0.0798, 0.6602], ["Nb", 0.4699, 0.6248, 0.6637], ["O", 0.4029, 0.6675, 0.5877], ["O", 0.1623, 0.8022, 0.5883], ["O", 0.512, 0.9663, 0.7874], ["O", 0.0977, 0.3828, 0.8227], ["B", 0.7987, 0.1354, 0.6121], ["Nb", 0.335, 0.9639, 0.9435], ["O", 0.3435, 0.8137, 0.928], ["B", 0.229, 0.3363, 0.9086], ["O", 0.3387, 0.9437, 0.878], ["Nb", 0.8102, 0.8135, 0.9423], ["B", 0.7301, 0.8146, 0.886], ["Nb", 0.1347, 0.1085, 0.9392], ["B", 0.1657, 0.1378, 0.8483], ["O", 0.7976, 0.6631, 0.5875], ["O", 0.9132, 0.1555, 0.627], ["B", 0.3082, 0.5724, 0.8947], ["O", 0.2871, 0.1242, 0.9626], ["B", 0.5385, 0.0025, 0.7607], ["O", 0.4367, 0.9296, 0.7428], ["B", 0.8455, 0.6569, 0.6117], ["O", 0.5188, 0.5487, 0.854], ["O", 0.4764, 0.594, 0.6263], ["O", 0.4584, 0.4692, 0.9643], ["O", 0.6266, 0.7727, 0.8158], ["O", 0.516, 0.7998, 0.6783], ["Nb", 0.5108, 0.3564, 0.6061], ["Nb", 0.2453, 0.7711, 0.8556], ["O", 0.6448, 0.0691, 0.8832], ["O", 0.8652, 0.1498, 0.7938], ["O", 0.4733, 0.1185, 0.9192], ["O", 0.6568, 0.659, 0.6695], ["B", 0.4485, 0.5928, 0.6005], ["O", 0.0219, 0.5481, 0.5882], ["O", 0.1537, 0.6106, 0.8338], ["O", 0.3622, 0.2047, 0.5907], ["O", 0.9977, 0.0161, 0.5878], ["O", 0.2035, 0.3116, 0.9641], ["B", 0.3426, 0.6967, 0.9379], ["B", 0.3379, 0.3855, 0.9524], ["O", 0.8986, 0.3946, 0.7635], ["B", 0.0585, 0.6779, 0.5976], ["O", 0.5106, 0.123, 0.8397], ["O", 0.3215, 0.0465, 0.727], ["O", 0.2517, 0.4307, 0.8894], ["B", 0.4938, 0.2686, 0.793], ["Nb", 0.3365, 0.2618, 0.666], ["O", 0.7479, 0.6191, 0.6316], ["O", 0.4325, 0.8451, 0.8373], ["O", 0.388, 0.4563, 0.6807], ["B", 0.2409, 0.0726, 0.7099], ["O", 0.3322, 0.343, 0.926], ["Nb", 0.8152, 0.341, 0.9491], ["O", 0.8086, 0.0843, 0.8523], ["B", 0.7971, 0.3971, 0.8396], ["B", 0.5396, 0.0022, 0.6152], ["O", 0.6489, 0.8601, 0.8721], ["B", 0.1943, 0.52, 0.8244], ["Nb", 0.4946, 0.7028, 0.8381], ["O", 0.6932, 0.7607, 0.9108], ["O", 0.9, 0.7549, 0.6672], ["O", 0.1267, 0.0301, 0.8666], ["O", 0.8172, 0.1793, 0.5872], ["O", 0.1719, 0.7932, 0.6591], ["O", 0.803, 0.3852, 0.9136], ["O", 0.1873, 0.9935, 0.9189], ["O", 0.3356, 0.6672, 0.9637], ["O", 0.5045, 0.3332, 0.6423], ["O", 0.5011, 0.9988, 0.5901], ["Nb", 0.0886, 0.8997, 0.6638], ["O", 0.4844, 0.5004, 0.5868], ["O", 0.2835, 0.2071, 0.7026], ["Nb", 0.4987, 0.1149, 0.8836], ["O", 0.1844, 0.8477, 0.9653], ["O", 0.6657, 0.1125, 0.7545], ["O", 0.6912, 0.4255, 0.8373], ["O", 0.9216, 0.7028, 0.9116], ["O", 0.3326, 0.6659, 0.8746], ["O", 0.2977, 0.2444, 0.8476], ["Nb", 0.0266, 0.8808, 0.8899], ["Nb", 0.3607, 0.8226, 0.6645], ["O", 0.387, 0.1291, 0.7926], ["O", 0.8176, 0.3118, 0.8221], ["O", 0.6699, 0.3396, 0.9662], ["O", 0.3506, 0.607, 0.9203], ["O", 0.0532, 0.9938, 0.6369], ["O", 0.2133, 0.2651, 0.6423], ["O", 0.5173, 0.2912, 0.8767], ["O", 0.0594, 0.1296, 0.833], ["O", 0.4717, 0.361, 0.807], ["O", 0.8259, 0.6874, 0.9637], ["B", 0.374, 0.9587, 0.7225], ["O", 0.6977, 0.8474, 0.9638], ["Nb", 0.068, 0.1487, 0.6147], ["Nb", 0.4997, 0.3782, 0.8443], ["Nb", 0.7687, 0.2594, 0.7801], ["O", 0.9692, 0.4855, 0.9648], ["O", 0.8228, 0.1879, 0.9629], ["O", 0.655, 0.352, 0.5899], ["O", 0.229, 0.8815, 0.8275], ["B", 0.7703, 0.6776, 0.6565], ["O", 0.9898, 0.9975, 0.9649], ["B", 0.7018, 0.0077, 0.8686], ["O", 0.8507, 0.8363, 0.8745], ["O", 0.674, 0.0693, 0.6248], ["O", 0.4415, 0.9346, 0.6349], ["O", 0.9754, 0.6826, 0.6179]]}, "structure_after_r2scan": {"lattice_angstrom": [[9.567, 5.524, 0.0], [-9.567, 5.524, 0.0], [0.0, 0.0, 50.746]], "sites_fractional": [["Ga", 0.005, 0.507, 0.554], ["Ga", 0.1714, 0.8326, 0.5543], ["Ga", 0.0047, 0.9978, 0.5518], ["Ga", 0.1619, 0.3259, 0.5545], ["Ga", 0.3388, 0.6623, 0.555], ["Ga", 0.3368, 0.1712, 0.5537], ["Ga", 0.5, 0.5013, 0.548], ["Ga", 0.672, 0.8384, 0.5471], ["Ga", 0.5038, 0.0026, 0.5562], ["Ga", 0.669, 0.3384, 0.5533], ["Ga", 0.8362, 0.6685, 0.5521], ["Ga", 0.8311, 0.1636, 0.5526], ["N", 0.1769, 0.6683, 0.5408], ["N", 0.3365, 0.0028, 0.5421], ["N", 0.1702, 0.1664, 0.5401], ["N", 0.3269, 0.4937, 0.5398], ["N", 0.5017, 0.835, 0.5414], ["N", 0.5027, 0.3344, 0.5393], ["N", 0.6694, 0.6703, 0.5387], ["N", 0.8397, 0.0021, 0.5388], ["N", 0.6651, 0.1691, 0.5411], ["N", 0.8354, 0.5012, 0.5402], ["N", 0.0042, 0.8317, 0.5398], ["N", 0.9978, 0.3342, 0.5419], ["Ga", 0.1682, 0.6671, 0.5025], ["Ga", 0.3333, 0.0003, 0.503], ["Ga", 0.168, 0.1674, 0.5019], ["Ga", 0.3305, 0.499, 0.5017], ["Ga", 0.498, 0.8336, 0.502], ["Ga", 0.5002, 0.3319, 0.5013], ["Ga", 0.668, 0.6669, 0.5004], ["Ga", 0.8356, 0.0015, 0.5007], ["Ga", 0.6655, 0.1669, 0.5024], ["Ga", 0.8336, 0.4996, 0.502], ["Ga", 0.0011, 0.8332, 0.5018], ["Ga", 0.0001, 0.3342, 0.5027], ["N", 0.0, 0.5, 0.4891], ["N", 0.1667, 0.8333, 0.4891], ["N", 0.0, 0.0, 0.4891], ["N", 0.1667, 0.3333, 0.4891], ["N", 0.3333, 0.6667, 0.4891], ["N", 0.3333, 0.1667, 0.4891], ["N", 0.5, 0.5, 0.4891], ["N", 0.6667, 0.8333, 0.4891], ["N", 0.5, 0.0, 0.4891], ["N", 0.6667, 0.3333, 0.4891], ["N", 0.8333, 0.6667, 0.4891], ["N", 0.8333, 0.1667, 0.4891], ["Ga", 0.0, 0.5, 0.4505], ["Ga", 0.1667, 0.8333, 0.4505], ["Ga", 0.0, 0.0, 0.4505], ["Ga", 0.1667, 0.3333, 0.4505], ["Ga", 0.3333, 0.6667, 0.4505], ["Ga", 0.3333, 0.1667, 0.4505], ["Ga", 0.5, 0.5, 0.4505], ["Ga", 0.6667, 0.8333, 0.4505], ["Ga", 0.5, 0.0, 0.4505], ["Ga", 0.6667, 0.3333, 0.4505], ["Ga", 0.8333, 0.6667, 0.4505], ["Ga", 0.8333, 0.1667, 0.4505], ["N", 0.1667, 0.6667, 0.4379], ["N", 0.3333, 1.0, 0.4379], ["N", 0.1667, 0.1667, 0.4379], ["N", 0.3333, 0.5, 0.4379], ["N", 0.5, 0.8333, 0.4379], ["N", 0.5, 0.3333, 0.4379], ["N", 0.6667, 0.6667, 0.4379], ["N", 0.8333, 1.0, 0.4379], ["N", 0.6667, 0.1667, 0.4379], ["N", 0.8333, 0.5, 0.4379], ["N", 0.0, 0.8333, 0.4379], ["N", 1.0, 0.3333, 0.4379], ["Ga", 0.1667, 0.6667, 0.3994], ["Ga", 0.3333, 1.0, 0.3994], ["Ga", 0.1667, 0.1667, 0.3994], ["Ga", 0.3333, 0.5, 0.3994], ["Ga", 0.5, 0.8333, 0.3994], ["Ga", 0.5, 0.3333, 0.3994], ["Ga", 0.6667, 0.6667, 0.3994], ["Ga", 0.8333, 1.0, 0.3994], ["Ga", 0.6667, 0.1667, 0.3994], ["Ga", 0.8333, 0.5, 0.3994], ["Ga", 0.0, 0.8333, 0.3994], ["Ga", 1.0, 0.3333, 0.3994], ["N", 0.0, 0.5, 0.3867], ["N", 0.1667, 0.8333, 0.3867], ["N", 0.0, 0.0, 0.3867], ["N", 0.1667, 0.3333, 0.3867], ["N", 0.3333, 0.6667, 0.3867], ["N", 0.3333, 0.1667, 0.3867], ["N", 0.5, 0.5, 0.3867], ["N", 0.6667, 0.8333, 0.3867], ["N", 0.5, 0.0, 0.3867], ["N", 0.6667, 0.3333, 0.3867], ["N", 0.8333, 0.6667, 0.3867], ["N", 0.8333, 0.1667, 0.3867], ["Ga", 0.0, 0.5, 0.3482], ["Ga", 0.1667, 0.8333, 0.3482], ["Ga", 0.0, 0.0, 0.3482], ["Ga", 0.1667, 0.3333, 0.3482], ["Ga", 0.3333, 0.6667, 0.3482], ["Ga", 0.3333, 0.1667, 0.3482], ["Ga", 0.5, 0.5, 0.3482], ["Ga", 0.6667, 0.8333, 0.3482], ["Ga", 0.5, 0.0, 0.3482], ["Ga", 0.6667, 0.3333, 0.3482], ["Ga", 0.8333, 0.6667, 0.3482], ["Ga", 0.8333, 0.1667, 0.3482], ["N", 0.1667, 0.6667, 0.3356], ["N", 0.3333, 1.0, 0.3356], ["N", 0.1667, 0.1667, 0.3356], ["N", 0.3333, 0.5, 0.3356], ["N", 0.5, 0.8333, 0.3356], ["N", 0.5, 0.3333, 0.3356], ["N", 0.6667, 0.6667, 0.3356], ["N", 0.8333, 1.0, 0.3356], ["N", 0.6667, 0.1667, 0.3356], ["N", 0.8333, 0.5, 0.3356], ["N", 0.0, 0.8333, 0.3356], ["N", 1.0, 0.3333, 0.3356], ["H", 0.3333, 1.0, 0.3155], ["H", 0.1667, 0.1667, 0.3155], ["H", 0.3333, 0.5, 0.3155], ["H", 0.5, 0.8333, 0.3155], ["H", 0.6667, 0.6667, 0.3155], ["H", 0.6667, 0.1667, 0.3155], ["H", 0.8333, 0.5, 0.3155], ["H", 0.0, 0.8333, 0.3155], ["H", 1.0, 0.3333, 0.3155], ["Ga", 0.9996, 0.5008, 0.0005], ["Ga", 0.1661, 0.8333, 0.0003], ["Ga", 0.9987, 0.0001, 0.0016], ["Ga", 0.1707, 0.3327, 0.9994], ["Ga", 0.3326, 0.6682, 0.9993], ["Ga", 0.3282, 0.1604, 0.999], ["Ga", 0.4937, 0.4967, 0.9996], ["Ga", 0.6661, 0.8341, 0.9998], ["Ga", 0.4993, 0.0019, 0.0023], ["Ga", 0.6626, 0.3327, 0.0018], ["Ga", 0.831, 0.6664, 0.9997], ["Ga", 0.8319, 0.1667, 0.9992], ["N", 0.1655, 0.6662, 0.0125], ["N", 0.3308, 0.9996, 0.0138], ["N", 0.1659, 0.1654, 0.0129], ["N", 0.3306, 0.5011, 0.0128], ["N", 0.5006, 0.8335, 0.0124], ["N", 0.4937, 0.3292, 0.0123], ["N", 0.6623, 0.6642, 0.0118], ["N", 0.8318, 0.0014, 0.0126], ["N", 0.6682, 0.1681, 0.0134], ["N", 0.8321, 0.5018, 0.0129], ["N", 0.9979, 0.8322, 0.0126], ["N", 0.0025, 0.3327, 0.0116], ["Ga", 0.1669, 0.6667, 0.051], ["Ga", 0.3327, 0.0004, 0.0515], ["Ga", 0.1672, 0.167, 0.0512], ["Ga", 0.3327, 0.5001, 0.0509], ["Ga", 0.5, 0.8328, 0.051], ["Ga", 0.4984, 0.3323, 0.0509], ["Ga", 0.6659, 0.6661, 0.0507], ["Ga", 0.8329, 0.0006, 0.0511], ["Ga", 0.6674, 0.1669, 0.0515], ["Ga", 0.8335, 0.5009, 0.0512], ["Ga", 0.9999, 0.8329, 0.0511], ["Ga", 0.0008, 0.333, 0.0505], ["N", 0.0, 0.5, 0.0638], ["N", 0.1667, 0.8333, 0.0638], ["N", 0.0, 0.0, 0.0638], ["N", 0.1667, 0.3333, 0.0638], ["N", 0.3333, 0.6667, 0.0638], ["N", 0.3333, 0.1667, 0.0638], ["N", 0.5, 0.5, 0.0638], ["N", 0.6667, 0.8333, 0.0638], ["N", 0.5, 0.0, 0.0638], ["N", 0.6667, 0.3333, 0.0638], ["N", 0.8333, 0.6667, 0.0638], ["N", 0.8333, 0.1667, 0.0638], ["Ga", 0.0, 0.5, 0.1024], ["Ga", 0.1667, 0.8333, 0.1024], ["Ga", 0.0, 0.0, 0.1024], ["Ga", 0.1667, 0.3333, 0.1024], ["Ga", 0.3333, 0.6667, 0.1024], ["Ga", 0.3333, 0.1667, 0.1024], ["Ga", 0.5, 0.5, 0.1024], ["Ga", 0.6667, 0.8333, 0.1024], ["Ga", 0.5, 0.0, 0.1024], ["Ga", 0.6667, 0.3333, 0.1024], ["Ga", 0.8333, 0.6667, 0.1024], ["Ga", 0.8333, 0.1667, 0.1024], ["N", 0.1667, 0.6667, 0.115], ["N", 0.3333, 1.0, 0.115], ["N", 0.1667, 0.1667, 0.115], ["N", 0.3333, 0.5, 0.115], ["N", 0.5, 0.8333, 0.115], ["N", 0.5, 0.3333, 0.115], ["N", 0.6667, 0.6667, 0.115], ["N", 0.8333, 1.0, 0.115], ["N", 0.6667, 0.1667, 0.115], ["N", 0.8333, 0.5, 0.115], ["N", 0.0, 0.8333, 0.115], ["N", 1.0, 0.3333, 0.115], ["Ga", 0.1667, 0.6667, 0.1535], ["Ga", 0.3333, 1.0, 0.1535], ["Ga", 0.1667, 0.1667, 0.1535], ["Ga", 0.3333, 0.5, 0.1535], ["Ga", 0.5, 0.8333, 0.1535], ["Ga", 0.5, 0.3333, 0.1535], ["Ga", 0.6667, 0.6667, 0.1535], ["Ga", 0.8333, 1.0, 0.1535], ["Ga", 0.6667, 0.1667, 0.1535], ["Ga", 0.8333, 0.5, 0.1535], ["Ga", 0.0, 0.8333, 0.1535], ["Ga", 1.0, 0.3333, 0.1535], ["N", 0.0, 0.5, 0.1662], ["N", 0.1667, 0.8333, 0.1662], ["N", 0.0, 0.0, 0.1662], ["N", 0.1667, 0.3333, 0.1662], ["N", 0.3333, 0.6667, 0.1662], ["N", 0.3333, 0.1667, 0.1662], ["N", 0.5, 0.5, 0.1662], ["N", 0.6667, 0.8333, 0.1662], ["N", 0.5, 0.0, 0.1662], ["N", 0.6667, 0.3333, 0.1662], ["N", 0.8333, 0.6667, 0.1662], ["N", 0.8333, 0.1667, 0.1662], ["Ga", 0.0, 0.5, 0.2047], ["Ga", 0.1667, 0.8333, 0.2047], ["Ga", 0.0, 0.0, 0.2047], ["Ga", 0.1667, 0.3333, 0.2047], ["Ga", 0.3333, 0.6667, 0.2047], ["Ga", 0.3333, 0.1667, 0.2047], ["Ga", 0.5, 0.5, 0.2047], ["Ga", 0.6667, 0.8333, 0.2047], ["Ga", 0.5, 0.0, 0.2047], ["Ga", 0.6667, 0.3333, 0.2047], ["Ga", 0.8333, 0.6667, 0.2047], ["Ga", 0.8333, 0.1667, 0.2047], ["N", 0.1667, 0.6667, 0.2173], ["N", 0.3333, 1.0, 0.2173], ["N", 0.1667, 0.1667, 0.2173], ["N", 0.3333, 0.5, 0.2173], ["N", 0.5, 0.8333, 0.2173], ["N", 0.5, 0.3333, 0.2173], ["N", 0.6667, 0.6667, 0.2173], ["N", 0.8333, 1.0, 0.2173], ["N", 0.6667, 0.1667, 0.2173], ["N", 0.8333, 0.5, 0.2173], ["N", 0.0, 0.8333, 0.2173], ["N", 1.0, 0.3333, 0.2173], ["H", 0.3333, 1.0, 0.2374], ["H", 0.1667, 0.1667, 0.2374], ["H", 0.3333, 0.5, 0.2374], ["H", 0.5, 0.8333, 0.2374], ["H", 0.6667, 0.6667, 0.2374], ["H", 0.6667, 0.1667, 0.2374], ["H", 0.8333, 0.5, 0.2374], ["H", 0.0, 0.8333, 0.2374], ["H", 1.0, 0.3333, 0.2374], ["O", 0.0846, 0.741, 0.8707], ["Nb", 0.9536, 0.1999, 0.8245], ["O", 0.1142, 0.2142, 0.9113], ["Nb", 0.9514, 0.544, 0.8931], ["O", 0.0987, 0.5468, 0.9048], ["O", 0.3704, 0.901, 0.6943], ["O", 0.2734, 0.6022, 0.647], ["O", 0.1237, 0.2774, 0.5894], ["O", 0.9662, 0.9538, 0.9187], ["O", 0.0771, 0.9166, 0.6946], ["Nb", 0.4287, 0.9956, 0.8128], ["O", 0.4832, 0.0137, 0.967], ["O", 0.9056, 0.4433, 0.86], ["O", 0.6459, 0.3147, 0.7826], ["O", 0.3493, 0.5609, 0.8197], ["O", 0.2401, 0.0186, 0.6528], ["Nb", 0.4037, 0.5549, 0.6633], ["O", 0.376, 0.6378, 0.5899], ["O", 0.143, 0.8016, 0.5894], ["O", 0.5148, 0.9505, 0.7846], ["O", 0.1114, 0.3794, 0.8211], ["B", 0.7606, 0.0885, 0.6105], ["Nb", 0.3414, 0.9608, 0.9432], ["O", 0.3464, 0.8085, 0.9281], ["B", 0.2393, 0.3344, 0.9079], ["O", 0.3508, 0.9406, 0.8767], ["Nb", 0.816, 0.8203, 0.9427], ["B", 0.7465, 0.8105, 0.8852], ["Nb", 0.1399, 0.1051, 0.9389], ["B", 0.1801, 0.1366, 0.8489], ["O", 0.7989, 0.6656, 0.5867], ["O", 0.8842, 0.1382, 0.6241], ["B", 0.3152, 0.5706, 0.8951], ["O", 0.2914, 0.1231, 0.9624], ["B", 0.5451, 0.999, 0.7586], ["O", 0.4493, 0.9341, 0.7393], ["B", 0.8268, 0.6413, 0.611], ["O", 0.5421, 0.5487, 0.8547], ["O", 0.4194, 0.502, 0.6242], ["O", 0.4621, 0.4677, 0.9643], ["O", 0.6396, 0.7605, 0.813], ["O", 0.4263, 0.7032, 0.6847], ["Nb", 0.5076, 0.3639, 0.6085], ["Nb", 0.2614, 0.7658, 0.8546], ["O", 0.6591, 0.0566, 0.883], ["O", 0.8843, 0.1482, 0.7922], ["O", 0.4839, 0.1084, 0.9186], ["O", 0.5996, 0.6092, 0.6646], ["B", 0.423, 0.5566, 0.5996], ["O", 0.0038, 0.548, 0.5888], ["O", 0.1718, 0.6084, 0.8322], ["O", 0.3633, 0.2219, 0.59], ["O", 0.001, 0.995, 0.5874], ["O", 0.2066, 0.3106, 0.9633], ["B", 0.3464, 0.6921, 0.9382], ["B", 0.3424, 0.3839, 0.9521], ["O", 0.9158, 0.3897, 0.7615], ["B", 0.0434, 0.677, 0.5987], ["O", 0.532, 0.1133, 0.8392], ["O", 0.2569, 0.9603, 0.7265], ["O", 0.2618, 0.4301, 0.889], ["B", 0.5187, 0.2714, 0.7932], ["Nb", 0.308, 0.1995, 0.6624], ["O", 0.7116, 0.5755, 0.6282], ["O", 0.4481, 0.8366, 0.8362], ["O", 0.3236, 0.3838, 0.6784], ["B", 0.2031, 0.0054, 0.7069], ["O", 0.3407, 0.3431, 0.9258], ["Nb", 0.8186, 0.3393, 0.9486], ["O", 0.8109, 0.0725, 0.8489], ["B", 0.8138, 0.3909, 0.8391], ["B", 0.5054, 0.9696, 0.6156], ["O", 0.6637, 0.8501, 0.87], ["B", 0.2114, 0.5146, 0.8241], ["Nb", 0.517, 0.6991, 0.8369], ["O", 0.7077, 0.7625, 0.9104], ["O", 0.8453, 0.7034, 0.6656], ["O", 0.1418, 0.0255, 0.8664], ["O", 0.758, 0.0777, 0.5839], ["O", 0.1367, 0.7423, 0.6619], ["O", 0.8123, 0.3811, 0.9129], ["O", 0.1987, 0.9935, 0.9186], ["O", 0.3372, 0.6628, 0.964], ["O", 0.4834, 0.2912, 0.6431], ["O", 0.4622, 0.9729, 0.591], ["Nb", 0.0361, 0.8444, 0.6597], ["O", 0.4978, 0.509, 0.5841], ["O", 0.2786, 0.1413, 0.6988], ["Nb", 0.5149, 0.1056, 0.883], ["O", 0.1875, 0.8463, 0.9648], ["O", 0.6734, 0.1126, 0.7538], ["O", 0.7075, 0.4192, 0.838], ["O", 0.9401, 0.6977, 0.9103], ["O", 0.3399, 0.6655, 0.8755], ["O", 0.3121, 0.2454, 0.8485], ["Nb", 0.0432, 0.8736, 0.8896], ["Nb", 0.3222, 0.7777, 0.664], ["O", 0.4154, 0.131, 0.792], ["O", 0.8334, 0.3086, 0.8207], ["O", 0.673, 0.3387, 0.9656], ["O", 0.3574, 0.6034, 0.9208], ["O", 0.9952, 0.9548, 0.6383], ["O", 0.1898, 0.2214, 0.6387], ["O", 0.5335, 0.2819, 0.8763], ["O", 0.0737, 0.1286, 0.8336], ["O", 0.4907, 0.358, 0.8079], ["O", 0.8321, 0.693, 0.9632], ["B", 0.3619, 0.9323, 0.7202], ["O", 0.6996, 0.8521, 0.9634], ["Nb", 0.0413, 0.1262, 0.6138], ["Nb", 0.5162, 0.3754, 0.8451], ["Nb", 0.7856, 0.2589, 0.7788], ["O", 0.9717, 0.4849, 0.9644], ["O", 0.827, 0.1872, 0.9628], ["O", 0.6465, 0.3556, 0.5898], ["O", 0.2489, 0.8803, 0.8263], ["B", 0.7186, 0.6295, 0.6538], ["O", 0.9921, 0.0009, 0.9646], ["B", 0.7127, 0.9979, 0.8667], ["O", 0.8673, 0.8315, 0.8742], ["O", 0.6412, 0.0396, 0.6247], ["O", 0.4116, 0.8921, 0.6353], ["O", 0.9587, 0.6794, 0.6201]]}, "definitions": "The barrier for holes is the channel's valence edge less the insulator's, and that for electrons is the insulator's conduction edge less the channel's. By our own rule, the glass's valence edge passes over one filled level for every 20 anions, which in oxides usually puts it 0.2 to 0.7 eV under the highest, and with nitrogen can put it further. Its conduction edge passes over up to as many empty levels that are spread over fewer than ten atoms.", "run_times": ["r²SCAN and HSE06 on the channel's crystal (4 atoms): 11 s on 16 vCPUs (Intel Xeon).", "melt, quench and vibrations of the glass with PET-MAD, 6 runs (108 atoms): 1,906 to 2,306 s each on 4 vCPUs (AMD EPYC).", "r²SCAN relaxation of the glass in the DFT code, 6 runs (108 atoms): 277 to 721 s each on 16 vCPUs (AMD EPYC, Intel Xeon).", "levels of the glass in the DFT code, once with HSE06 and twice with dielectric-dependent PBE0, 6 runs (108 atoms): 418 to 646 s each on 16 vCPUs (AMD EPYC, Intel Xeon).", "melt and quench of the insulator on the channel with PET-MAD, 10 runs (291 atoms): 758 to 3,425 s each on 16 vCPUs (AMD EPYC, Intel Xeon).", "r²SCAN relaxation of the stack in the DFT code, 10 runs (381 atoms): 578 to 895 s each on 16 vCPUs (Intel Xeon)."]}